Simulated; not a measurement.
{"formula": "HfNiPd", "space_group": "Amm2", "property": "optical response and colour of a metal", "method": {"name": "r²SCAN", "program": "dft", "known_error": "In our tests on 21 metals, its reflectance near 633 nm missed the measured one by 4 percentage points in the median, but by 19 to 28 in copper, TiN and AuAl₂, and in an earlier test by 38 in VN."}, "notes": ["The spectrum is that of independent particles, without local fields or spin–orbit coupling. The free electrons' damping isn't calculated, but taken as 0.1 eV. The transitions between bands are smeared by 0.1 eV, and their lifetimes, which would smooth peaks and dips, are left out.", "A reflectance is a flat surface's at normal incidence, and the colour is that of its mirror reflection in daylight. They and ε are means over polarisations. The film is free-standing and has that mean ε, and the sunlight is AM1.5G. The sphere is far smaller than the wavelength, and a value for a range is a mean over photon energy.", "The lowest plasmon is taken as the first energy at which ε₁ rises through zero with an ε₂ under 2, or under 5 if that zero is sharp. The strongest peak of energy loss can lie far higher. Over 8 eV ε₁ often grazes zero, so the plasmon can be many eV wide, and another zero could have counted. Its energy hasn't been tested against measurement."], "values": {"unscreened_plasma_energy_of_free_electrons_eV": 3.62, "least_unscreened_plasma_energy_over_polarisations_eV": 2.11, "polarisation_of_plasmon_and_onset": "along b", "lowest_plasmon_eV": 11.74, "interband_onset_eV": null, "reflectance_percent": {"450 nm": 47, "550 nm": 49, "633 nm": 49, "650 nm": 49}, "permittivity_at_633_nm": {"ε1": 5.7, "ε2": 19}, "interband_ε2": {"0.5 eV": 44, "0.75 eV": 29, "1 eV": 22, "1.25 eV": 20, "1.5 eV": 23, "2 eV": 19, "3 eV": 15, "5 eV": 12}, "colour_CIELAB": {"L*": 75, "a*": -1, "b*": 2, "C*": 2}, "sunlight_absorbed_by_an_opaque_piece_percent": 48, "daylight_through_a_10_nm_film_percent": 23, "width_of_hyperbolic_range_eV": 0.0, "absorption_of_a_small_sphere_in_water_um2_per_um3": {"400 to 700 nm": 13, "700 to 1350 nm": 5.1}, "mean_interband_ε2_from_800_to_2500_nm": 26}, "structure": {"cell": {"a": 4.015, "b": 3.614, "c": 12.686}, "sites": [["Hf", "2a", 0, 0, 0], ["Hf", "2b", 0.5, 0, 0.2024], ["Ni", "2a", 0, 0, 0.3422], ["Ni", "2a", 0, 0, 0.6799], ["Pd", "2b", 0.5, 0, 0.5306], ["Pd", "2b", 0.5, 0, 0.8544]], "relaxed_in": "r²SCAN", "starting_structure": "a calculated one from the Alexandria database"}, "ground_state": {"method": "r²SCAN", "program": "dft", "energy_above_hull_meV_per_atom": 101, "magnetic_order": "none"}, "notes_on_the_results": {"notes": ["The free electrons' plasma energy is 3.62 eV (3.9 along a, 4.4 along b and 2.1 along c). The plasmon is given for light polarised along b, where the crystal conducts best. That polarisation's ε₁ first rises through zero at 1.21 eV, but with an ε₂ of 20 that is too damped to count as a plasmon. The lowest zero that is sharp, or has little loss, is the plasmon at 11.74 eV.", "For light polarised along b, the ε₂ of the transitions between bands is already over 1 at 0.3 eV, the lowest energy that is looked at, so no onset is given. A clear window, in which it stays under 1 just above the plasmon, is looked for only where the plasmon lies under 5 eV.", "At 633 nm, depending on the polarisation, it reflects 52% along a, 47% along b and 48% along c, a contrast of 5 points.", "The absorption of a small sphere of it in water has no strong, clear peak between 0.5 and 5 eV, but rises to 43 μm² per μm³ by 5 eV. The sphere's plasmon needs ε₁ near −3.5 and a small ε₂.", "From 3.03 eV to 4.71 eV, ε₁ is negative for one polarisation and positive for another, and that is the widest of several such stretches. But to count as hyperbolic it has to be larger in size than ε₂ in both, and no such range is 0.05 eV wide. Within that stretch it comes nearest at 3.88 eV, where ε is −1.7 + 13i along a, 2.9 + 13i along b and 4.1 + 17i along c."]}, "run_times": {"this_property": ["r²SCAN single point with independent-particle optics (6 atoms, 672 k-points, 336-point k-mesh for the optics, 123 bands, k·p interpolation between the k-points): 2.3 min on 4 vCPUs (Intel Xeon)."]}}